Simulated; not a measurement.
{"step": "Ir(CH2CHCH2)2(CH2CCH2)* → Ir(CH2CHCH2)2* + CH2CCH2*", "face": "IrSi(011)", "about": "Part of a network of reactions for the thermal atomic layer deposition of IrSi on itself. The slab was cut from the crystal at rev-vdW-DF2's lattice (a = 5.556, b = 3.295, c = 6.265 Å), and is 7.4 Å thick, with its lowest 50% of atoms held and Si outermost. In rev-vdW-DF2 it had the lowest surface energy, by only 1 to 3%, of 38 endings of 9 low-index faces that aren't polar, each in its smallest cell, at chemical potentials midway between those of the film's equilibria with its two neighbouring solids. In rev-vdW-DF2's tests of this slab with Cl, CO and an adatom, a finer k-mesh than the energies' moved an energy of adsorption by up to 0.03 eV (1.6%), and more held layers by 0.07 eV (4.1%), where the percentages are of those energies' mean size.", "method": "Plane-wave PAW DFT in our DFT code. rev-vdW-DF2 made the structures and vibrations, from starts that learned potentials proposed, and r²SCAN+rVV10, optB88-vdW and RPBE are single points on those structures. optB88-vdW is close kin to rev-vdW-DF2, so their agreement shows little, and RPBE has no dispersion, so it binds large fragments too weakly. A star marks what is adsorbed. Each fragment is alone in its cell on a clean face, where a film that grows is crowded and rough. Energies are electronic, with no zero-point energy unless they say so. The slab is Ir48Si48, with its lowest 48 atoms held, in a cell of 1.57 nm² by 25 Å, with a dipole correction. Its k-mesh is 2×2 shifted for structures and 2×2 shifted for energies, which are extrapolated from a Gaussian smearing of 0.2 eV. Each energy had a search for lower electronic states. rev-vdW-DF2's also tested for a magnet, and the other methods have spin only where it found one. Wavenumbers are with the slab held still, so by the reduced mass the stretch of a bond to one of its atoms is too low, by up to about half where that atom is much the lighter. Reactants and products are each at their lowest found, and apart, from runs that aren't among those timed here. Atoms count as bonded within 1.22 times the sum of their covalent radii plus 0.1 Å, and hollows of different stacking aren't told apart.", "search": "The learned potential PET-MAD began 32 scans, and refined the lowest, which it also tried at 24 other places. Another learned potential climbed from 32 copies of the lowest tops. A second search began from a low pose of Ir(CH2CHCH2)2(CH2CCH2)* that DFT had relaxed. DFT tried 3 of the lowest paths, and a lower one may exist. Moves between sites and conformers are taken to be faster than the step. One calculator jumped between all these structures, which is the likely cause of any warning on its trajectory's energy.", "known_errors": ["Against 15 barriers of small molecules on Ru, Rh, Ir and NiAl, derived from measurements (three are those of functionals that match molecular beams, one of them RPBE), the mean absolute error was 0.41 eV (46% of the mean size) in rev-vdW-DF2, 0.50 (55%) in r²SCAN+rVV10, 0.35 (39%) in optB88-vdW and 0.16 (18%) in RPBE. On average rev-vdW-DF2 put the 7 from the gas 0.56 eV (77%) too low, the 5 splittings on the surface 0.29 eV (31%) too low and the 3 recombinations 0.28 eV (22%) too high. In rev-vdW-DF2, 29 differences between them of over 0.2 eV (0.87 on average) were 58% off, and 86% had the right sign. So rev-vdW-DF2 missed our pass mark (0.2 eV and 25%, with differences under 50% off and 85% right in sign). RPBE met it. Trends between faces are barely tested. No measured case had a halogen, a precursor or a large ligand, or was on Mo or a silicide.", "In all 26 whole reactions that were checked against tabulated enthalpies (of metal halides, carbonyls and RuO₄), all four methods put the way from the gaseous precursor to the film too far uphill, by a mean 1.6 to 1.9 eV a molecule (47% to 57% of the mean size). Their spread doesn't show this error, and how it's shared among the steps is unknown.", "A random 162 steps were searched again on PET-MAD alone, about three times as hard and from another seed. In rev-vdW-DF2 its top was over 0.1 eV lower (about 14% of a typical barrier) in 24, and that much higher in 11. Only 10 of the lower ones were converged saddles that lead to the products, and those were at most 0.5 eV lower.", "As a test of the program alone, VASP made r²SCAN+rVV10 single points on the same structures for 1099 steps of smaller fragments without spin. Its barriers differed from our DFT code's by a mean 0.004 eV (0.6% of their mean size), and by at most 0.03."], "outcome": "In DFT a rough band between a minimum of the reactants and one of the products showed no saddle above both, so the top is the highest minimum on it.", "top_above_the_reactants_eV": {"rev-vdW-DF2": 0.86, "r²SCAN+rVV10": 0.82, "optB88-vdW": 0.84, "RPBE": 0.48, "range": "0.38 eV, 51% of their mean size (0.04 eV without RPBE)"}, "reaction_energy_eV": {"rev-vdW-DF2": 0.0, "r²SCAN+rVV10": -0.09, "optB88-vdW": 0.09, "RPBE": -0.11, "range": "0.20 eV, of values near zero (0.18 eV without RPBE)", "signs": "differ"}, "rates": {"about": "By transition-state theory, at kT/h over the highest in free energy of the top and the two sides, with no tunnelling, diffusion or count of equivalent paths. Where two fragments meet, a constant is per site, and is to be multiplied by both coverages. The adsorbate's atoms vibrate harmonically on a rigid slab, with imaginary modes and those under 50 cm⁻¹ raised to that, which understates the entropy of what is loosely bound.", "°C": [200, 300, 400], "forward": {"rev-vdW-DF2_zero_point_change_to_the_top_eV": -0.01, "rev-vdW-DF2_prefactor_over_the_top_at_300_°C_per_s": "2.2e+14", "log10_rate_constant_per_s": {"rev-vdW-DF2": [5.0, 6.8, 8.0], "r²SCAN+rVV10": [5.5, 7.1, 8.3], "optB88-vdW": [5.3, 7.0, 8.2], "RPBE": [9.1, 10.2, 10.9], "range": [4.1, 3.4, 2.9], "range_without_RPBE": [0.5, 0.3, 0.3]}}, "backward": {"rev-vdW-DF2_zero_point_change_to_the_top_eV": -0.03, "rev-vdW-DF2_prefactor_over_the_top_at_300_°C_per_s": "5.4e+13", "log10_rate_constant_per_s": {"rev-vdW-DF2": [4.7, 6.4, 7.5], "r²SCAN+rVV10": [4.2, 6.0, 7.2], "optB88-vdW": [5.9, 7.3, 8.4], "RPBE": [7.6, 8.8, 9.6], "range": [3.4, 2.8, 2.4], "range_without_RPBE": [1.7, 1.3, 1.2]}}}, "in_rev-vdW-DF2": {"apart": {"Ir(CH2CHCH2)2(CH2CCH2)*": "Ir to 2 Ir and 1 Si; C to 1 Si (×4); C to 1 Ir (×2)", "Ir(CH2CHCH2)2*": "Ir to 4 Ir and 2 Si; C to 1 Si; C to 1 Ir", "CH2CCH2*": "C to 1 Ir; C to 1 Ir and 1 Si; C to 1 Si"}, "along_the_path": {"before": {"eV_against_the_top_on_the_structures_mesh": -0.25, "parting_Ir1–C21_Å": 2.24, "bonded": "Ir to 2 Ir and 1 Si; C to 1 Si (×3); C to 1 Ir"}, "top": {"eV_against_the_top_on_the_structures_mesh": 0.0, "parting_Ir1–C21_Å": 3.27, "bonded": "Ir to 1 Ir and 1 Si; C to 1 Si (×3); C to 1 Ir"}, "after": {"eV_against_the_top_on_the_structures_mesh": 0.0, "parting_Ir1–C21_Å": 3.27, "bonded": "Ir to 1 Ir and 1 Si; C to 1 Si (×3); C to 1 Ir"}}, "at_the_top": {"bonds_to_the_slab_Å": {"Ir1–Si(s)": [2.42], "Ir1–Ir(s)": [2.86], "C15–Si(s)": [1.91], "C18–Si(s)": [1.98], "C21–Ir(s)": [2.05], "C22–Si(s)": [1.94]}, "own_bonds_Å": {"Ir1–C2": 2.26, "Ir1–C5": 2.12, "C2–C5": 1.43, "Ir1–C7": 2.14, "C5–C7": 1.43, "Ir1–C10": 2.17, "Ir1–C13": 2.14, "C10–C13": 1.42, "C13–C15": 1.5, "C18–C21": 1.47, "C21–C22": 1.46}, "bader_charge_e": -1.81, "bader_charges_e": {"Ir1": 0.13, "C2": -0.17, "C5": -0.06, "C7": -0.09, "C10": -0.14, "C13": -0.04, "C15": -0.62, "C18": -0.54, "C21": -0.15, "C22": -0.58}, "work_function_eV": {"clean": 4.95, "with_it": 4.12}, "d_band_centre_of_the_bonded_atoms_when_clean_eV": -2.11, "largest_move_of_a_slab_atom_Å": 0.31, "wavenumbers_cm-1": "29 57 86 113 123 136 151 162 194 223 256 282 360 388 404 411 414 422 442 452 483 566 585 610 684 701 713 766 791 800 875 904 907 920 926 931 935 953 981 990 1000 1015 1039 1080 1128 1153 1183 1201 1206 1209 1354 1368 1378 1379 1385 1437 1456 1460 2900 2922 2938 2963 2966 2978 2996 3003 3007 3057 3061 3070 3082 3088", "structure_Å": "Ir1 0.00 0.00 1.94; C2 -1.46 -1.63 2.49; H3 -2.51 -1.65 2.19; H4 -0.95 -2.59 2.36; C5 -1.09 -0.78 3.58; H6 -1.81 -0.11 4.06; C7 0.30 -0.79 3.91; H8 0.87 -1.72 3.82; H9 0.66 -0.10 4.67; C10 1.45 1.50 2.52; H11 2.08 1.14 3.34; H12 1.99 1.99 1.69; C13 0.13 1.96 2.81; H14 -0.23 1.88 3.85; C15 -0.49 3.05 1.99; H16 -1.58 3.10 2.13; H17 -0.07 4.03 2.28; C18 2.84 -2.88 1.90; H19 1.84 -3.33 2.02; H20 3.46 -3.01 2.80; C21 2.83 -1.53 1.32; C22 3.77 -0.53 1.79; H23 3.36 0.48 1.86; H24 4.37 -0.78 2.69; Ir(s) 0.47 0.53 -0.83; Si(s) -1.42 -0.71 0.11; Si(s) -0.17 2.76 0.13; Si(s) 3.32 -3.68 0.16; Ir(s) 2.45 -1.53 -0.70; Si(s) 4.62 -0.36 0.06"}}, "notes": ["Another path has a saddle in rev-vdW-DF2, at +0.31 eV from this top."], "run_times": ["a search for a fragment's poses with the learned potential PET-MAD (120 atoms): 1,769 s on 16 vCPUs (Intel Xeon).", "a search for a step's saddles with the learned potential PET-MAD, 2 runs (120 atoms): 1,234 to 4,703 s each on 16 vCPUs (AMD EPYC).", "rev-vdW-DF2 search for a saddle and its ends in our DFT code, with the learned potential PET-MAD choosing the steps, 3 runs (120 atoms): 615 to 1,840 s each on 16 vCPUs (AMD EPYC, Intel Xeon).", "rev-vdW-DF2 relaxation of a slab in our DFT code (96 atoms): 55 s on 16 vCPUs (AMD EPYC).", "rev-vdW-DF2 single point on a slab in our DFT code, with a search for lower electronic states, 3 runs (96 to 120 atoms): 29 to 266 s each on 16 vCPUs (AMD EPYC).", "r²SCAN+rVV10 single point on a slab in our DFT code, with a search for lower electronic states, 2 runs (96 to 120 atoms): 116 to 280 s each on 16 vCPUs (AMD EPYC).", "optB88-vdW single point on a slab in our DFT code, with a search for lower electronic states, 2 runs (96 to 120 atoms): 31 to 92 s each on 16 vCPUs (AMD EPYC).", "RPBE single point on a slab in our DFT code, with a search for lower electronic states, 2 runs (96 to 120 atoms): 21 to 32 s each on 16 vCPUs (AMD EPYC).", "searches for saddles and their ends with a learned potential, and not DFT (120 atoms): 9 s on one shared H100.", "rev-vdW-DF2 force constants of an adsorbate by finite differences in our DFT code, 4 runs (120 atoms): 789 to 1,905 s each on 16 vCPUs (AMD EPYC, Intel Xeon)."]}